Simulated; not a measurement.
{"formula": "Zr6Fe2Cu", "space_group": "Immm", "property": "electric field gradients and quadrupole couplings", "method": {"name": "r²SCAN", "program": "dft", "known_error": "In our tests on 74 crystals, none a known magnet or with a U, 83 quadrupole couplings lay typically 10% from the measured ones, but small ones can be far off, and in four salts with nearly degenerate d orbitals Fe's Mössbauer splittings were mostly 1.6 to 3 times too large."}, "notes": ["The gradients are for atoms at rest. Vzz is the tensor's principal value of largest size. A coupling is the size of eQVzz/h, for the isotope's tabulated quadrupole moment Q (Stone, IAEA, INDC(NDS)-0833, 2021). A site's number counts its element's sites in the structure's order.", "The gradients are those of the magnetic state, whose order, uneven filling of the orbitals or slight distortion can give a site a gradient or an asymmetry that the structure's symmetry forbids. Where it makes a site's atoms differ, the largest is given. An NQR line leaves out the hyperfine field of that order, which would split it.", "The remaining notes are on the crystal's structure and ground state.", "r²SCAN puts the magnetic metals Cr, Fe and Co too low in energy beside many of their compounds, so one that has been made can seem unstable, most of all where that element is among its competing phases."], "caution": "Some of these results are doubtful; see the notes after them.", "values": {"sites": {"Zr1": {"Vzz_1e21_V_per_m2": 7.43, "asymmetry": 0.61, "isotope": "91Zr", "quadrupole_coupling_size_MHz": 31.6, "highest_NQR_line_MHz": 8.93}, "Zr2": {"Vzz_1e21_V_per_m2": -1.67, "asymmetry": 0.37, "isotope": "91Zr", "quadrupole_coupling_size_MHz": 7.13, "highest_NQR_line_MHz": 2.08}, "Zr3": {"Vzz_1e21_V_per_m2": -11.4, "asymmetry": 0.02, "isotope": "91Zr", "quadrupole_coupling_size_MHz": 48.3, "highest_NQR_line_MHz": 14.5}, "Fe1": {"Vzz_1e21_V_per_m2": -2.02, "asymmetry": 0.58}, "Fe2": {"Vzz_1e21_V_per_m2": 6.24, "asymmetry": 0.87}, "Cu1": {"Vzz_1e21_V_per_m2": 0.17, "asymmetry": 0.71, "Vzz_axis": "at 30° to its shortest bond (to Zr)", "isotope": "63Cu", "quadrupole_coupling_size_MHz": 0.883, "highest_NQR_line_MHz": 0.478}, "Cu2": {"Vzz_1e21_V_per_m2": -3.3, "asymmetry": 0.1, "Vzz_axis": "along b (towards a neighbouring Fe)", "isotope": "63Cu", "quadrupole_coupling_size_MHz": 17.6, "highest_NQR_line_MHz": 8.79}}}, "structure": {"cell": {"a": 8.683, "b": 8.676, "c": 9.212}, "sites": [["Zr", "8l", 0, 0.3061, 0.2431], ["Zr", "8m", 0.1899, 0, 0.178], ["Zr", "8n", 0.2727, 0.3144, 0], ["Fe", "4g", 0, 0.1673, 0], ["Fe", "4i", 0, 0, 0.3862], ["Cu", "2b", 0, 0.5, 0.5], ["Cu", "2d", 0.5, 0, 0.5]], "relaxed_in": "r²SCAN", "starting_structure": "a calculated one from the Alexandria database"}, "ground_state": {"method": "r²SCAN", "program": "dft", "energy_above_hull_meV_per_atom": 140, "magnetic_order": "antiferromagnetic", "kind_of_order_is_decided_in_this_method": false}, "notes_on_the_results": {"notes": ["At Cu1, a coarser mesh of k-points changes the gradient by 13%.", "By Löwdin's projections, Cu1's d orbitals hold 9.64 electrons, and dxy + dx²−y² − (dxz + dyz)/2 − dz² is +0.01, with z along the axis of Vzz; Cu2's d orbitals hold 9.66 electrons, and dxy + dx²−y² − (dxz + dyz)/2 − dz² is +0.02, with z along the axis of Vzz. These counts move charge from anions to cations, so they compare only between sites with like neighbours, and to about 0.03 electron. A positive imbalance makes Vzz more positive, but uneven p orbitals, which aren't counted, often outweigh it.", "At Zr1, Zr2, Zr3, Fe1 and Fe2, a coarser mesh of k-points may change the gradient by up to a quarter, or by 0.04 × 10²¹ V/m² where it is small.", "Where the asymmetry is near 1, Vzz's sign and axis say little.", "The remaining notes are on the crystal's structure and ground state.", "The magnetic order is undecided, since the lowest states are too close to rank with confidence. DFT often gives a metal weak moments that the real one lacks, so this one's may not be real."]}, "run_times": {"this_property": ["r²SCAN single point with electric field gradients, 2 runs (36 atoms, 144 k-points, spin-polarised): 9.2 to 11 min each on 16 vCPUs.", "r²SCAN single point with electric field gradients, 4 runs (36 atoms, spin-polarised): from 4.0 min (96 k-points) to 10 min (144 k-points) on 32 vCPUs (Intel Xeon), summing to 28 min.", "r²SCAN single point, 2 runs (36 atoms, 128 k-points, spin-polarised): 5.6 to 15 min each on 16 vCPUs (Intel Xeon).", "Together these used 26 vCPU-hours."]}}